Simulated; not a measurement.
{"formula": "C14H8Mn2MoN12", "space_group": "P-1", "property": "relaxed structure and formation energy", "method": {"name": "r²SCAN+rVV10", "program": "dft", "known_error": "On molecular and organic crystals with hydrogen in our tests, none with a Hubbard U, it put 14 formation energies 0.1 eV per atom below their measured enthalpies, and made volumes 5% too small, on average. Its competing phases and elements may have used any of our builds. Put on one zero, their energies agreed within 0.13 meV per atom in nine of ten, but about one magnetic run in fifty ended in another state."}, "notes": ["The hull is built from a list of measured and predicted phases of these elements, in the same method. Most of those were relaxed by a learned potential and then loosely by DFT, which in a few left the potential's cell as it was.", "In our tests the cohesive energies of 22 transition metals missed by 0.4 eV per atom on average, and a compound carries its elements' errors in proportion.", "The formation energy leaves out zero-point energy, which matters with so much hydrogen, and in our tests those of compounds rich in N–H bonds lay 0.06 to 0.19 eV per atom below their measured enthalpies.", "An organic compound can lie far above the hull and still keep, since its bonds change only over high barriers.", "The groups are judged by their atoms' distances, and leave out bonds to metals.", "A label such as Mn1 counts that element's sites, in the structure's order.", "Our list of phases has no other structure of this formula, so none was compared.", "Without a U, the gap in r²SCAN+rVV10 of a compound with moments on an open d shell can be several times too narrow.", "r²SCAN+rVV10 can choose the wrong magnetic order, or give one to a crystal that really has none."], "caution": "Some of these results are doubtful; see the notes after them.", "values": {"formation_energy_eV_per_atom": 0.053, "energy_above_hull_meV_per_atom": 297, "cohesive_energy_eV_per_atom": 5.27, "band_gap_eV": 2.09, "gap_is_direct": true, "least_direct_gap_eV": 2.09, "density_g_per_cm3": 1.91, "volume_Å3_per_atom": 12.92, "magnetic_order": "antiferromagnetic", "kind_of_order_is_decided_in_this_method": true, "net_moment_μB_per_formula_unit": 0.0, "covalent_groups_of_non_metals_per_formula_unit": {"C3H4N2": 2, "CN": 8}, "dimensions_of_bonding": 3, "is_polar": false, "nearest_neighbours_Å": {"N–H": 1.01, "C–H": 1.08, "C–N": 1.16, "Mn–N": 2.02, "Mo–C": 2.11}, "neighbours": {"Mn1": "4 N (1 at 2.02, 1 at 2.04 and 2 at 2.07 Å) [MnN₄, with angles of 96 to 125°]", "Mn2": "5 N at 2.11 to 2.18 Å [MnN₅ trigonal bipyramid]", "Mo": "8 C at 2.11 to 2.16 Å", "C1, C3, C4 and C5": "1 H at 1.08 Å, 1 C at 1.36 to 1.37 Å and 1 N at 1.37 to 1.38 Å (C–C–N 106 to 109°)", "C2 and C6": "1 H at 1.08 Å and 2 N at 1.33 to 1.34 Å (N–C–N 110°)", "C7, C8, C9, C10, C11, C12, C13 and C14": "1 N at 1.16 Å and 1 Mo at 2.11 to 2.16 Å (N–C–Mo 174 to 178°)", "N1 and N5": "2 C at 1.33 to 1.38 Å (106° apart) and 1 Mn at 2.07 to 2.16 Å", "N2 and N3": "1 H at 1.01 to 1.03 Å and 2 C at 1.34 to 1.37 Å (C–N–C 108 to 109°)", "N4, N6, N8, N9, N10, N11 and N12": "1 C at 1.16 Å and 1 Mn at 2.02 to 2.18 Å (C–N–Mn 155 to 174°)", "N7": "1 C at 1.16 Å", "H1, H2, H3, H5, H7 and H8": "1 C at 1.08 Å", "H4": "1 N at 1.03 Å, facing 1 N at 1.75 Å (N–H···N 159°)", "H6": "1 N at 1.01 Å, facing 1 N at 2.49 Å (N–H···N 137°)"}, "lowest_mixture_of_other_formulas": [{"formula": "C3H6N6", "space_group": "P2_1/c", "share_of_atoms": 0.405, "formation_energy_eV_per_atom": -0.23}, {"formula": "C", "share_of_atoms": 0.297}, {"formula": "MoN2H2", "space_group": "R3m", "share_of_atoms": 0.135, "formation_energy_eV_per_atom": -0.564, "structure_is_from": "our own calculations"}, {"formula": "MnN", "space_group": "Fm-3m", "share_of_atoms": 0.108, "formation_energy_eV_per_atom": -0.664, "structure_is_from": "the Materials Project"}, {"formula": "N2", "space_group": "P4_2/mnm", "share_of_atoms": 0.054, "formation_energy_eV_per_atom": -0.047, "structure_is_from": "the Materials Project"}], "energy_above_that_mixture_meV_per_atom": 297}, "structure": {"cell": {"a": 9.714, "b": 9.786, "c": 10.755, "alpha": 95.07, "beta": 104.51, "gamma": 102.31}, "sites": [["Mn", "2i", 0.1151, 0.2334, 0.4726], ["Mn", "2i", 0.3467, 0.7161, 0.1972], ["Mo", "2i", 0.426, 0.7348, 0.7127], ["C", "2i", 0.0124, 0.6205, 0.1955], ["C", "2i", 0.0314, 0.6821, 0.0109], ["C", "2i", 0.0591, 0.97, 0.2492], ["C", "2i", 0.0707, 0.9338, 0.3707], ["C", "2i", 0.127, 0.3986, 0.8819], ["C", "2i", 0.1604, 0.1203, 0.7321], ["C", "2i", 0.2095, 0.772, 0.6761], ["C", "2i", 0.2742, 0.5368, 0.633], ["C", "2i", 0.3569, 0.7321, 0.5064], ["C", "2i", 0.3766, 0.1667, 0.137], ["C", "2i", 0.3995, 0.2502, 0.3738], ["C", "2i", 0.3728, 0.7272, 0.8951], ["C", "2i", 0.4691, 0.9608, 0.7235], ["C", "2i", 0.4789, 0.4373, 0.2321], ["N", "2i", 0.068, 0.1228, 0.6188], ["N", "2i", 0.0873, 0.0645, 0.8131], ["N", "2i", 0.1123, 0.3591, 0.9979], ["N", "2i", 0.0886, 0.7808, 0.6478], ["N", "2i", 0.1107, 0.6707, 0.1275], ["N", "2i", 0.1877, 0.4324, 0.5824], ["N", "2i", 0.2663, 0.1096, 0.0619], ["N", "2i", 0.298, 0.2389, 0.4144], ["N", "2i", 0.3228, 0.7247, 0.394], ["N", "2i", 0.3531, 0.7264, -0.0027], ["N", "2i", 0.4258, 0.5308, 0.2061], ["N", "2i", 0.4964, 0.9162, 0.2616], ["H", "2i", 0.0486, 0.6027, 0.2946], ["H", "2i", 0.0743, 0.7174, 0.9329], ["H", "2i", 0.1406, 0.0146, 0.2026], ["H", "2i", 0.1383, 0.0601, 0.9086], ["H", "2i", 0.1679, 0.939, 0.4478], ["H", "2i", 0.196, 0.3595, 0.0758], ["H", "2i", 0.2326, 0.4368, 0.8661], ["H", "2i", 0.2783, 0.1551, 0.7569]], "relaxed_in": "r²SCAN+rVV10", "before_relaxation": {"source": "a measured one from the Crystallography Open Database", "space_group": "P-1", "cell": {"a": 9.854, "b": 10.001, "c": 10.84, "alpha": 95.38, "beta": 103.96, "gamma": 103.28}, "sites": [["Mn", "2i", 0.1098, 0.2392, 0.4649], ["Mn", "2i", 0.3572, 0.7016, 0.1851], ["Mo", "2i", 0.4263, 0.7423, 0.7185], ["C", "2i", 0.0317, 0.619, 0.1933], ["C", "2i", 0.0454, 0.688, 0.0227], ["C", "2i", 0.0511, 0.9996, 0.2744], ["C", "2i", 0.0597, 0.9504, 0.3805], ["C", "2i", 0.1006, 0.3904, 0.8685], ["C", "2i", 0.1637, 0.1245, 0.7103], ["C", "2i", 0.2206, 0.7979, 0.6671], ["C", "2i", 0.2722, 0.5414, 0.6471], ["C", "2i", 0.3774, 0.7266, 0.5112], ["C", "2i", 0.3783, 0.182, 0.1247], ["C", "2i", 0.3901, 0.2359, 0.3614], ["C", "2i", 0.4288, 0.7422, 0.9186], ["C", "2i", 0.4714, 0.9655, 0.7322], ["C", "2i", 0.4826, 0.4344, 0.263], ["N", "2i", 0.067, 0.1316, 0.6171], ["N", "2i", 0.0878, 0.052, 0.795], ["N", "2i", 0.0927, 0.3437, 0.9795], ["N", "2i", 0.1177, 0.8328, 0.6336], ["N", "2i", 0.1253, 0.6682, 0.1273], ["N", "2i", 0.1947, 0.4356, 0.6058], ["N", "2i", 0.2745, 0.1378, 0.0447], ["N", "2i", 0.2994, 0.2265, 0.4092], ["N", "2i", 0.3546, 0.7127, 0.4023], ["N", "2i", 0.4241, 0.753, 0.0228], ["N", "2i", 0.4374, 0.5288, 0.254], ["N", "2i", 0.4797, 0.9178, 0.2573], ["H", "2i", 0.0585, 0.5941, 0.2741], ["H", "2i", 0.0803, 0.7206, 0.9562], ["H", "2i", 0.1248, 0.058, 0.2507], ["H", "2i", 0.1261, 0.0362, 0.8702], ["H", "2i", 0.1437, 0.9697, 0.4473], ["H", "2i", 0.1634, 0.3361, 0.0398], ["H", "2i", 0.1832, 0.4223, 0.842], ["H", "2i", 0.2498, 0.1803, 0.7521]]}}, "measured": ["Measured at 293 K: a = 9.854 Å, b = 10.001 Å, c = 10.840 Å, α = 95.38°, β = 103.96° and γ = 103.28° (Magott et al., Chemical Science, 2021; COD 1563063). The relaxed volume is 4.0% smaller. In the measured cell, the relaxed fractional coordinates put the farthest atom 0.72 Å from its measured place. One Mn atom's 4 nearest N in the measured crystal lie at a mean of 2.16 Å, and in the relaxed one the same atoms lie at a mean of 2.05 Å. One C atom's nearest N in the measured crystal lies at 1.13 Å, and in the relaxed one those two lie 1.16 Å apart. Either the calculation or the measurement may be at fault, since published coordinates are often much less sure than the cell."], "notes_on_the_results": {"notes": ["DFT reaches this structure both by itself and after a learned potential has taken the relaxation's first steps. No distortion of lower symmetry was looked for, except any that an order of spins or orbitals brings, so the crystal may be unstable against one.", "The crystal's relaxation moved far from the starting structure.", "The formation energy is relative to antiferromagnetic δ-Mn (lower in r²SCAN+rVV10 than its usual form), bcc Mo, graphite, N₂ molecules and H₂ molecules.", "The band gap is direct, at the zone-boundary point k = (−0.5, 0.5, 0.5). Here k is in the reciprocal axes of the conventional cell."]}, "run_times": {"relaxation_and_ground_state": ["The learned potential PET-OMat, first guess at the structure, which DFT may not use (74 atoms): 30 s on 4 vCPUs (AMD EPYC).", "r²SCAN+rVV10 single point, 45 runs (spin-polarised): from 13 s (74 atoms, 12 k-points, light settings) to 81 s (74 atoms, 48 k-points) on 16 vCPUs, summing to 26 min.", "r²SCAN+rVV10 relaxation, 2 runs (74 atoms, spin-polarised): 61 s (8 k-points, 10 steps) and 1.8 min (18 k-points, 12 steps) on 16 vCPUs (AMD EPYC).", "r²SCAN+rVV10 single point with band energies, 3 runs (74 atoms, 48 k-points, spin-polarised): from 2.0 min (bands at 24 k-points) to 4.6 min (bands at 84 k-points) on 16 vCPUs (AMD EPYC), summing to 8.7 min.", "Together these used 10 vCPU-hours."]}}